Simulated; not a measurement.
{"property": "binding of a point defect to a dislocation", "host": "AlP", "host_structure": "zinc-blende", "dislocation": "30° Shockley partial", "burgers_vector": "1/6⟨112⟩, 2.24 Å long", "line": "⟨110⟩", "glide_plane": "{111}", "core": "Al core", "form": "glide set, with its core atoms paired along the line", "defect": "interstitial Zn", "series": ["Interstitials at the 30° Shockley partial (Al core) in AlP, by defect", "Interstitial Zn at the dislocations of AlP, by dislocation"], "definition": "The defect's energy in the perfect crystal less that at its best place found at the core, each over the same cell without it, so that a positive value means attraction. The defect is defined by the atoms added and removed, and may take any shape. The main value has the Fermi level 55% of the way up each method's own gap, which is about as near to the middle as the clean cores stay neutral in HSE06, and on each side the charge that HSE06 makes stable there, among those found. The cores' own bands keep their filling.", "cell": "A periodic cell of 576 atoms, 15.5 Å long along the line, has two straight dislocations of opposite sign, joined by a ribbon of intrinsic stacking fault. Each lies 19 Å from the nearest other, and the cell was strained to cancel its mean stress, except along the line. The two cores are chemically unlike, and can carry opposite charges, which shifts each one's electrostatic potential. One dislocation takes the defect.", "method": "Plane-wave PAW DFT in our DFT code, at 0 K, with no vibrations or spin–orbit coupling. Every run has a cutoff of 330 eV (the middle of its fade, and below the program's default for many elements) and Gaussian smearing of 0.01 eV. r²SCAN relaxed the structures, at its own lattice. The values in HSE06 and a dielectric-dependent r²SCAN hybrid (13.6% exact exchange, which is 1/ε∞ in r²SCAN) are single points on those. Each supercell's energy follows our DFT code's search for lower electronic states, magnetic ones included. The reference is a perfect supercell of 576 atoms with the same length along the line. Forces are under 0.02 eV/Å, at the k-point (¼, ¼, ¼). Charged cells have Kumagai and Oba's correction, with r²SCAN's static permittivity (a mean of 9.5), and the two cells are aligned by the potential at the atoms farthest from the cores. A charge counts only where our own test finds its carriers bound to the defect, and not spread through the cell or along a core. A carrier that only a hybrid's own relaxation would trap is missed.", "search": "At the core the learned potential PET-MAD made 96 relaxations, from unlike hollows and other places and from random leaps. At each charge of the main search another learned potential relaxed 76 starts. In 120 more in all, the interstitial had changed places with a near atom. DFT relaxed 17 structures: the lowest of those, and at other charges its own lowest and some with a bond opened. The perfect crystal was searched likewise, with 13 in DFT.", "known_errors": "This kind of calculation missed its small check against measurements. In Si, r²SCAN binds neutral O 44% and neutral B 90% more strongly than measured, and neutral Au 53% more weakly, though measurements average over sites. A weaker check of sites, mostly against images of nitride alloys, passed with 9 of 10: in eight cases in GaN, AlN and diamond (four from one experiment) r²SCAN puts the solute on the observed side of the core, as its size alone would, and in GaN it picks the dislocation that gathers more Al, but not the one that gathers more Mg. Binding energies in other hosts, and the charge levels, are unchecked. In 15 repeats, a cell with 1.8 times the atoms changed r²SCAN's binding by 0.025 eV (3%) on average, and by up to 0.08 eV (20%) for a charged dopant in GaAs. In 5, a longer line changed it by 0.016 eV (1%) on average. In 29 random cases, two searches from different seeds, one twice as wide and neither with exchanges of atoms, gave main values within 0.05 eV in 25. For a vacancy and an interstitial in SiC they differed by 0.6 and 0.7 eV (19 and 66%). In 6 cases the energy at some charge differed by over 0.1 eV, so the other charges and the levels are less sure. On 67 bindings in 14 semiconductors, r²SCAN in VASP differed by 0.024 eV (2%) on average, and at most by 0.18 eV (43%), for Cu in InP. That leaves out five in which VASP ended in another spin state, and those in which it gave no value. In 58 tests of r²SCAN, PBEsol and RPBE on small cells, these settings gave forces within 0.5% of those at 600 eV with the default cores.", "doubts": ["A charged defect's binding here includes the electrostatic potential of a charged line, which depends on the distance to the other core, and in a real crystal on its screening.", "Some of these results are doubtful; see the notes after them."], "charge": {"at_the_core": 2, "in_the_perfect_crystal": 2}, "binding_energy_eV": {"r²SCAN": 1.16, "HSE06": 1.22, "dielectric-dependent r²SCAN hybrid": 1.15}, "agreement": "All find attraction. They span 0.07 eV, or 6% of their mean size.", "by_charge": {"+2": {"r²SCAN at the core": "4 P + 3 Al at 2.56–3.17 Å, 0.0 μB", "r²SCAN in the perfect crystal": "4 P + 6 Al at 2.39–2.87 Å, 0.0 μB", "binding_eV": {"r²SCAN": 1.16, "HSE06": 1.22}}, "+1": {"r²SCAN at the core": "5 Al + 6 P at 2.69–3.33 Å, 1.0 μB", "r²SCAN in the perfect crystal": "4 P + 6 Al at 2.42–2.84 Å, 1.0 μB", "binding_eV": {"r²SCAN": 1.32}}, "0": {"r²SCAN at the core": "4 P + 5 Al at 2.64–3.17 Å, 0.0 μB", "r²SCAN in the perfect crystal": "4 Al + 6 P at 2.50–2.79 Å, 0.0 μB", "binding_eV": {"r²SCAN": 1.16, "HSE06": 1.29}}, "−1": {"r²SCAN at the core": "not calculated", "r²SCAN in the perfect crystal": "3 P + 1 Al at 2.27–2.54 Å, 1.0 μB, and metastable, as freeing carriers to a band gains 0.58 eV"}, "−2": {"r²SCAN at the core": "changes the other dislocation's bonds, probably by passing carriers to it", "r²SCAN in the perfect crystal": "3 P + 4 Al at 2.31–2.77 Å, 0.0 μB, and metastable, as freeing carriers to a band gains 0.87 eV"}}, "charge_levels": {"about": "Transitions between the charges that count, in eV above the perfect crystal's valence edge, so with no shallow, hydrogen-like ones. HSE06 has only the charges that r²SCAN makes stable in or near its gap, at the core or in the crystal. The core's are given only within the window in which the clean core stays neutral, as judged by the clean array's bands and by opening a bond to trap two carriers. Here it's narrowed by a deeper trap, which separate runs found by relaxing a guest's charged form without the guest.", "r²SCAN": {"crystal's_gap": 1.92, "in_the_perfect_crystal": {"+2/0": 1.44}, "window": [1.04, 1.85], "at_the_core": {"+2/+1": 1.38, "+1/0": 1.51}, "binding_eV_with_the_Fermi_level_at_the_window's_ends": [1.16, 1.16]}, "HSE06": {"crystal's_gap": 2.28, "in_the_perfect_crystal": {"+2/0": 1.78}, "window": [1.26, 2.28], "at_the_core": {"+2/+1": 1.67, "+1/0": 1.83}, "binding_eV_with_the_Fermi_level_at_the_window's_ends": [1.22, 1.29]}}, "by_place": {"about": "r²SCAN's binding at each unlike place that it relaxed, with the charge +2 there and in the perfect crystal.", "columns": ["x from the core's middle (Å)", "y", "the clean site's volume (% over the crystal's)", "nearest atoms", "binding (eV)"], "rows": [[0.1, 0.7, 3.3, "4 P + 3 Al at 2.56–3.17 Å", 1.16], [-0.3, 0.8, -0.7, "4 Al + 2 P at 2.35–2.91 Å", 1.02], [0.0, -0.6, 4.5, "3 P + 3 Al at 2.43–3.00 Å", 0.82]]}, "structures_in_r²SCAN": {"about": "Of the main states. Atoms are given in Å from the guest, with z along the line, and at the core y normal to {111}. The crystal's nearest neighbours are 2.37 Å apart. An interstitial's clean site is the six nearest atoms of the clean cell. A Löwdin charge depends on its basis, and suits only a comparison of the two places.", "clean_core": {"period_ang": 7.75, "in_7.75_ang_of_line": {"rings_of_3_4_5_or_7_atoms": {"5": 3}, "atoms_without_their_four_usual_neighbours": {"Al bonded to 1 Al and 3 P": 2}}, "shortest_and_longest_bonds_ang": {"Al–P": [2.32, 2.46], "Al–Al": [2.59, 2.59]}, "least_and_greatest_bond_angle_deg": [87, 127]}, "at_the_core": {"ang_from_the_core's_middle": 0.7, "side": "the extra half-plane's (compressed)", "clean_site's_Voronoi_volume_percent_over_the_crystal's": 3.3, "electron's_potential_energy_at_the_clean_site_over_the_far_atoms'_eV": 0.52, "nearest_atoms": "4 P + 3 Al at 2.56–3.17 Å", "host_atoms_that_moved_over_0.3_bonds": 0, "Lowdin_charge_e": 1.27, "moment_added_to_the_cell_muB": 0.0, "charge_correction_eV": 0.32, "atoms": ["Zn 0.00 0.00 0.00", "P 1.78 -1.11 1.46", "P -1.85 -1.10 -1.44", "Al 0.05 -0.12 -2.72", "Al -0.12 -0.12 2.74", "P 0.03 2.11 -1.81", "P -0.05 2.13 1.95", "Al -1.18 2.94 0.07", "Al 3.17 -0.34 -0.36", "Al -3.22 -0.33 0.38", "P 2.09 -1.20 -2.29", "P -2.15 -1.19 2.31", "P 3.29 2.02 -0.13", "P -3.33 2.03 0.24", "Al 2.20 2.87 1.81", "Al 1.68 -3.52 1.17", "Al -1.74 -3.50 -1.18", "Al 2.25 2.87 -2.05"]}, "in_the_perfect_crystal": {"nearest_atoms": "4 P + 6 Al at 2.39–2.87 Å", "host_atoms_that_moved_over_0.3_bonds": 0, "Lowdin_charge_e": 1.43, "moment_added_to_the_cell_muB": 0.0, "charge_correction_eV": 0.31, "atoms": ["Zn 0.00 0.00 0.00", "P 2.25 0.80 0.00", "P 0.00 -2.39 0.00", "P -1.13 0.80 1.95", "P -1.13 0.80 -1.95", "Al -1.17 -1.65 -2.02", "Al 2.34 -1.65 0.00", "Al -1.17 -1.65 2.02", "Al 1.17 1.65 -2.02", "Al 1.17 1.66 2.02", "Al -2.34 1.66 0.00"]}}, "notes_on_the_results": {"doubts": ["In HSE06 the clean cell would itself take up charge at that Fermi level, so the neutral line isn't the true reference there."]}, "run_times": ["r²SCAN relaxation of the host alone in the dipole's cell, with a search for lower electronic states, in our DFT code (576 atoms): 26 s on one H100.", "a search of a defect's sites and shapes, with the learned potential PET-MAD, 2 runs (576 atoms): 464 to 534 s each on 16 vCPUs (AMD EPYC).", "r²SCAN relaxation of the defect in the dipole's cell, with a search for lower electronic states, in our DFT code, 17 runs (577 atoms): 27 to 66 s each on one H100.", "relaxations with a learned potential, and not DFT, 14 runs (577 atoms): 4 to 15 s each on one shared H100.", "HSE06 single point of the defect in the dipole's cell, with a search for lower electronic states, in our DFT code, 3 runs (577 atoms): 46 to 50 s each on one H100.", "HSE06 single point of the host alone in the dipole's cell, with a search for lower electronic states, in our DFT code (576 atoms): 45 s on one H100.", "r²SCAN relaxation of carriers that the clean core traps, in the dipole's cell, with a search for lower electronic states, in our DFT code, 2 runs (576 atoms): 24 to 43 s each on one H100.", "HSE06 single point of carriers that the clean core traps, in the dipole's cell, with a search for lower electronic states, in our DFT code (576 atoms): 45 s on one H100.", "dielectric-dependent r²SCAN hybrid single point of the defect in the dipole's cell, with a search for lower electronic states, in our DFT code (577 atoms): 67 s on one H100.", "dielectric-dependent r²SCAN hybrid single point of the host alone in the dipole's cell, with a search for lower electronic states, in our DFT code (576 atoms): 65 s on one H100.", "r²SCAN relaxation of the host alone in the perfect supercell, with a search for lower electronic states, in our DFT code (576 atoms): 24 s on one H100.", "r²SCAN relaxation of the defect in the perfect supercell, with a search for lower electronic states, in our DFT code, 13 runs (577 atoms): 26 to 60 s each on one H100.", "HSE06 single point of the defect in the perfect supercell, with a search for lower electronic states, in our DFT code, 2 runs (577 atoms): 48 to 50 s each on one H100.", "HSE06 single point of the host alone in the perfect supercell, with a search for lower electronic states, in our DFT code (576 atoms): 44 s on one H100.", "dielectric-dependent r²SCAN hybrid single point of the defect in the perfect supercell, with a search for lower electronic states, in our DFT code (577 atoms): 68 s on one H100.", "dielectric-dependent r²SCAN hybrid single point of the host alone in the perfect supercell, with a search for lower electronic states, in our DFT code (576 atoms): 68 s on one H100."]}